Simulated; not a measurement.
{"formula": "AlC3NS2Cl5", "space_group": "P-1", "property": "band gap", "method": {"name": "HSE06, without phonons or spin–orbit coupling, but for the values that name the coupling", "program": "dft", "known_error": ""}, "notes": ["Coordinates of k are in the reciprocal axes of the conventional cell."], "values": {"band_gap_eV": 1.41, "gap_type": "direct", "valence_top_at": "zone-boundary point k = (0.5, −0.5, 0)", "conduction_bottom_at": "zone-boundary point k = (0.5, −0.5, 0)", "least_direct_gap_eV": 1.41, "band_gap_with_spin_orbit_eV": 1.41}, "structure": {"cell": {"a": 6.973, "b": 7.133, "c": 11.359, "alpha": 105.89, "beta": 101.88, "gamma": 98.92}, "sites": [["Al", "2i", 0.2002, 0.2049, 0.3096], ["C", "2i", 0.3285, 0.4844, 0.9056], ["C", "2i", 0.3445, 0.6026, 0.0307], ["C", "2i", 0.4845, 0.3828, 0.8768], ["N", "2i", 0.1719, 0.4638, 0.8086], ["S", "2i", 0.1781, 0.3329, 0.6747], ["S", "2i", 0.4435, 0.2482, 0.7203], ["Cl", "2i", 0.0863, 0.9381, 0.8226], ["Cl", "2i", 0.1641, 0.7244, 0.0667], ["Cl", "2i", 0.2143, 0.5046, 0.4224], ["Cl", "2i", 0.2424, 0.0258, 0.4356], ["Cl", "2i", 0.4384, 0.2074, 0.2172]], "relaxed_in": "r²SCAN+rVV10", "starting_structure": "a measured one from the Crystallography Open Database"}, "ground_state": {"method": "r²SCAN+rVV10", "program": "dft", "energy_above_hull_meV_per_atom": 92, "band_gap_eV": 0.9, "magnetic_order": "none"}, "notes_on_the_results": {"notes": ["Spin–orbit coupling doesn't change the gap in r²SCAN on this structure, and so is taken not to change HSE06's."]}, "run_times": {"this_property": ["HSE06 single point with band energies (24 atoms, 24 k-points, bands at 4 k-points): 16 s on 32 vCPUs (AMD EPYC).", "r²SCAN single point, 2 runs (24 atoms): 5 s (24 k-points) and 10 s (84 k-points) on 16 vCPUs.", "r²SCAN single point with band energies, 2 runs (24 atoms, 60 k-points): 9 s (bands at 32 k-points) and 14 s (bands at 154 k-points) on 16 vCPUs (AMD EPYC).", "r²SCAN+SOC single point with band energies (24 atoms, 36 k-points, with a search for the band edges over many further k-points): 15 s on 16 vCPUs (AMD EPYC).", "Together these used 23 vCPU-minutes.", "Of these, the runs added for a study of the band edges with spin–orbit coupling (methods run: r²SCAN, r²SCAN+SOC) used 14 vCPU-minutes.", "A calculation may also rest on runs that weren't added for it."]}}